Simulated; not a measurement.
{"formula": "Mn2Fe2Co2GaAl", "space_group": "P-4m2", "property": "magnetic ground state among collinear orders", "method": {"name": "r²SCAN", "program": "dft", "known_error": "On metals of V to Ni other than oxides and halides in our tests, it told rightly whether a magnet has a net moment or is an antiferromagnet in 82 of 96, made strong magnets' net moments 14% too large on average, and gave moments to 13 of 22 that have no magnetic order. Its competing phases and elements may have used any of our builds. Put on one zero, their energies agreed within 0.13 meV per atom in nine of ten, but about one magnetic run in fifty ended in another state."}, "notes": ["The moments are spins alone, and a site's is that within a sphere whose radius is about 0.4 of its atom's shortest bond.", "A label such as Mn1 counts that element's sites, in the structure's order.", "The polarisation is averaged over about 0.1 eV.", "Moments that are too large can reverse the polarisation's sign, as they do in iron.", "r²SCAN puts the magnetic metals Cr, Fe and Co too low in energy beside many of their compounds, so one that has been made can seem unstable, most of all where that element is among its competing phases.", "In our tests r²SCAN made most magnetic metals' net moments too large, a few by over half. A weak moment can be several times too large, and even a large one may not be real."], "caution": "Some of these results are doubtful; see the notes after them.", "structure": {"cell": {"a": 4.082, "c": 5.779}, "sites": [["Mn", "1a", 0, 0, 0], ["Mn", "1c", 0.5, 0.5, 0.5], ["Fe", "2g", 0, 0.5, 0.2511], ["Co", "2g", 0, 0.5, 0.7494], ["Ga", "1b", 0.5, 0.5, 0], ["Al", "1d", 0, 0, 0.5]], "relaxed_in": "r²SCAN", "starting_structure": "a calculated one from the Open Quantum Materials Database"}, "values": {"magnetic_order": "ferrimagnetic", "kind_of_order_is_decided_in_this_method": false, "net_moment_μB_per_formula_unit": 5.9, "magnetisation_T": 0.71, "site_moments_μB": {"Mn1": 3.28, "Mn2": 3.2, "Fe": -1.74, "Co": 1.48}, "spin_polarisation_at_fermi_level_percent": 80, "list_of_orders": [{"order": "the ground state's order (spins opposed in all of the Fe–Mn2 pairs at 2.50 Å, none of the Co–Mn2 pairs at 2.50 Å and none of the Co–Mn1 pairs at 2.50 Å)", "energy_meV_per_magnetic_atom": -31}, {"order": "parallel spins (2.6 μB on Fe)", "energy_meV_per_magnetic_atom": 0}, {"order": "spins opposed in all of the Fe–Mn2 pairs at 2.50 Å, all of the Co–Mn2 pairs at 2.50 Å and none of the Co–Mn1 pairs at 2.50 Å (2.3 μB on Fe and 0.9 μB on Co)", "energy_meV_per_magnetic_atom": 42}]}, "ground_state": {"method": "r²SCAN", "program": "dft", "energy_above_hull_meV_per_atom": 161}, "notes_on_the_results": {"notes": ["By their coarse meshes of k-points, the list's energies can be several meV off.", "The magnetic order is undecided, since the lowest states are too close to rank with confidence. One of them has a net moment of 14.2 μB per formula unit, and the values are for another. Spins are opposed in all of the Fe–Mn2 pairs at 2.50 Å and in none of the Co–Mn2 pairs at 2.50 Å.", "This is the lowest state found from 22 collinear starts. The list's distances and energies, per Mn or Fe or Co atom, are from rougher runs with fewer k-points, on one structure close to the final one. With the two compared states relaxed and with the full k-points, this state lies 2.3 meV per Mn or Fe or Co atom below parallel spins. The list leaves out further states, from +50 up."]}}